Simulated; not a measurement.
{"formula": "Gd2NCl3", "space_group": "Pbcn", "property": "electric field gradients and quadrupole couplings", "method": {"name": "r²SCAN", "program": "dft", "known_error": "In our tests on 74 crystals, none a known magnet or with a U, 83 quadrupole couplings lay typically 10% from the measured ones, but small ones can be far off, and in four salts with nearly degenerate d orbitals Fe's Mössbauer splittings were mostly 1.6 to 3 times too large."}, "notes": ["The gradients are for atoms at rest. Vzz is the tensor's principal value of largest size. A coupling is the size of eQVzz/h, for the isotope's tabulated quadrupole moment Q (Stone, IAEA, INDC(NDS)-0833, 2021). A site's number counts its element's sites in the structure's order.", "Spin–orbit coupling is left out, which can move the gradients at and beside Gd. In our tests it moved some heavy elements' by next to nothing, and Bi's in Bi₂Se₃ by over half.", "The gradient at Gd is less sure than the known error says: in our tests on three metals, Gd's was 0.4 to 1.6 times the measured one.", "The gradients are those of the magnetic state, whose order, uneven filling of the orbitals or slight distortion can give a site a gradient or an asymmetry that the structure's symmetry forbids. Where it makes a site's atoms differ, the largest is given. An NQR line leaves out the hyperfine field of that order, which would split it.", "The remaining notes are on the crystal's structure and ground state.", "The gap of a halide in r²SCAN is typically 25 to 35% too narrow, by our tests.", "r²SCAN can choose the wrong magnetic order, or give one to a crystal that really has none."], "caution": "Some of these results are doubtful; see the notes after them.", "values": {"sites": {"Gd": {"Vzz_1e21_V_per_m2": 17.3, "asymmetry": 0.59, "isotope": "155Gd", "quadrupole_coupling_size_MHz": 530, "highest_NQR_line_MHz": 280}, "N": {"Vzz_1e21_V_per_m2": -0.83, "asymmetry": 0.36, "isotope": "14N", "quadrupole_coupling_size_MHz": 0.41, "highest_NQR_line_MHz": 0.344}, "Cl1": {"Vzz_1e21_V_per_m2": 5.56, "asymmetry": 0.79, "Vzz_axis": "along b", "isotope": "35Cl", "quadrupole_coupling_size_MHz": 11.0, "highest_NQR_line_MHz": 6.04}, "Cl2": {"Vzz_1e21_V_per_m2": -4.86, "asymmetry": 1.0, "isotope": "35Cl", "quadrupole_coupling_size_MHz": 9.59, "highest_NQR_line_MHz": 5.54}}}, "structure": {"cell": {"a": 13.065, "b": 6.738, "c": 6.144}, "sites": [["Gd", "8d", 0.0916, 0.1731, 0.0069], ["N", "4c", 0, 0.9905, 0.25], ["Cl", "4c", 0, 0.4992, 0.25], ["Cl", "8d", 0.2198, 0.1382, 0.3928]], "relaxed_in": "r²SCAN", "starting_structure": "a calculated one from the Materials Project"}, "ground_state": {"method": "r²SCAN", "program": "dft", "energy_above_hull_meV_per_atom": 0, "magnetic_order": "antiferromagnetic"}, "notes_on_the_results": {"notes": ["By Löwdin's projections, Cl1's p orbital along the axis of Vzz holds 1.77 electrons, and the two across it 1.85 each on average; Cl2's p orbital along the axis of Vzz holds 1.89 electrons, and the two across it 1.79 each on average. These counts move charge from anions to cations, so they compare only between sites with like neighbours, and to about 0.03 electron. In our tests an imbalance of under 0.2 electron followed the gradient poorly.", "Where the asymmetry is near 1, Vzz's sign and axis say little."]}, "run_times": {"this_property": ["r²SCAN single point with electric field gradients (24 atoms, 72 k-points, spin-polarised): 72 s on 16 vCPUs (AMD EPYC).", "r²SCAN single point (24 atoms, 72 k-points, spin-polarised): 2.4 min on 16 vCPUs (AMD EPYC).", "Together these used 57 vCPU-minutes."]}}